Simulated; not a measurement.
{"formula": "BiVO(PO4)", "space_group": "P-1", "property": "infrared spectrum", "method": {"name": "r²SCAN+U (U = 1 eV on V), from the harmonic vibrations at Γ and the Born charges, with those charges from Berry phases, and with the electronic permittivity in HSE06", "program": "dft", "known_error": "In our tests of r²SCAN on 200 measured infrared and Raman lines of 41 crystals, half of the frequencies were within 1.6% and nine in ten within 7%, soft ones worst, but no intensity was compared with a measurement; none of those tests was on a magnet."}, "notes": ["In our tests HSE06's electronic permittivity was 5% below the measured one in MnO, and 7 to 25% below PBEsol+U's in four oxides.", "By symmetry, the optical modes are 24Ag, seen in Raman spectra alone; and 21Au, seen in infrared spectra alone.", "Only a few kinds of bond are examined in naming a mode's motion, so it may also stretch others.", "The lines are at their harmonic, transverse frequencies. Stability away from Γ wasn't calculated. Intensities are areas, averaged over directions and for a mole of the formula as it's written. A relative one has the largest as 100, and is null where symmetry forbids the line. Only the main shares of the kinetic energy are given.", "The values leave out spin–orbit coupling.", "The remaining notes are on the crystal's structure and ground state.", "In our tests on oxides, the gap in r²SCAN with a U missed measured ones by 0.5 eV on average, and was about as often too wide as too narrow.", "With spin–orbit coupling a gap in r²SCAN+U is usually too narrow, so it needn't be nearer the real one than the gap without.", "r²SCAN+U can choose the wrong magnetic order, or give one to a crystal that really has none."], "structure": {"cell": {"a": 5.34, "b": 6.65, "c": 6.715, "alpha": 110.56, "beta": 106.6, "gamma": 98.07}, "sites": [["Bi", "2i", 0.1093, 0.2748, 0.0474], ["V", "2i", 0.3279, 0.863, 0.7292], ["P", "2i", 0.3383, 0.3198, 0.6181], ["O", "2i", 0.1058, 0.2754, 0.3952], ["O", "2i", 0.2384, 0.168, 0.7249], ["O", "2i", 0.262, 0.9973, 0.0456], ["O", "2i", 0.4022, 0.7215, 0.4199], ["O", "2i", 0.4004, 0.5683, 0.7859]], "relaxed_in": "r²SCAN+U (U = 1 eV on V)", "starting_structure": "a calculated one from the Open Quantum Materials Database"}, "values": {"infrared_active_lines": 21, "strongest_line_cm-1": 976, "its_intensity_km_per_mol": 1438, "total_intensity_km_per_mol": 6377, "highest_polar_longitudinal_frequency_cm-1": 1123, "lines": [{"frequency_cm-1": 66, "symmetry": "Ag", "relative_intensity": null, "raman_active": true, "kinetic_energy": "Bi 91%"}, {"frequency_cm-1": 88, "symmetry": "Ag", "relative_intensity": null, "raman_active": true, "kinetic_energy": "Bi 94%"}, {"frequency_cm-1": 108, "symmetry": "Au", "relative_intensity": 9, "raman_active": false, "kinetic_energy": "Bi 40%, O 34%"}, {"frequency_cm-1": 125, "symmetry": "Au", "relative_intensity": 11, "raman_active": false, "kinetic_energy": "Bi 37%, O 33%, V 23%"}, {"frequency_cm-1": 135, "symmetry": "Ag", "relative_intensity": null, "raman_active": true, "kinetic_energy": "O 57%, P 21%, Bi 18%", "motion": "shifts PO₄ groups"}, {"frequency_cm-1": 145, "symmetry": "Ag", "relative_intensity": null, "raman_active": true, "kinetic_energy": "Bi 43%, O 42%"}, {"frequency_cm-1": 148, "symmetry": "Au", "relative_intensity": 10, "raman_active": false, "kinetic_energy": "O 42%, Bi 35%, P 16%"}, {"frequency_cm-1": 162, "symmetry": "Ag", "relative_intensity": null, "raman_active": true, "kinetic_energy": "V 48%, O 30%"}, {"frequency_cm-1": 175, "symmetry": "Ag", "relative_intensity": null, "raman_active": true, "kinetic_energy": "O 70%"}, {"frequency_cm-1": 204, "symmetry": "Ag", "relative_intensity": null, "raman_active": true, "kinetic_energy": "O 56%, V 31%"}, {"frequency_cm-1": 204, "symmetry": "Au", "relative_intensity": 2, "raman_active": false, "kinetic_energy": "O 80%", "motion": "turns PO₄ groups"}, {"frequency_cm-1": 216, "symmetry": "Ag", "relative_intensity": null, "raman_active": true, "kinetic_energy": "O 64%"}, {"frequency_cm-1": 229, "symmetry": "Au", "relative_intensity": 10, "raman_active": false, "kinetic_energy": "O 80%", "motion": "turns PO₄ groups"}, {"frequency_cm-1": 233, "symmetry": "Au", "relative_intensity": 6, "raman_active": false, "kinetic_energy": "O 83%", "motion": "turns PO₄ groups"}, {"frequency_cm-1": 238, "symmetry": "Ag", "relative_intensity": null, "raman_active": true, "kinetic_energy": "O 77%, P 20%", "motion": "shifts PO₄ groups"}, {"frequency_cm-1": 261, "symmetry": "Ag", "relative_intensity": null, "raman_active": true, "kinetic_energy": "V 66%, O 30%"}, {"frequency_cm-1": 276, "symmetry": "Au", "relative_intensity": 7, "raman_active": false, "kinetic_energy": "O 45%, V 44%"}, {"frequency_cm-1": 287, "symmetry": "Au", "relative_intensity": 8, "raman_active": false, "kinetic_energy": "V 52%, O 39%"}, {"frequency_cm-1": 300, "symmetry": "Ag", "relative_intensity": null, "raman_active": true, "kinetic_energy": "V 56%, O 37%", "motion": "stretches V–O"}, {"frequency_cm-1": 330, "symmetry": "Au", "relative_intensity": 9, "raman_active": false, "kinetic_energy": "V 48%, O 44%", "motion": "stretches V–O"}, {"frequency_cm-1": 330, "symmetry": "Ag", "relative_intensity": null, "raman_active": true, "kinetic_energy": "O 49%, V 45%", "motion": "stretches V–O"}, {"frequency_cm-1": 373, "symmetry": "Ag", "relative_intensity": null, "raman_active": true, "kinetic_energy": "O 93%", "motion": "stretches V–O"}, {"frequency_cm-1": 380, "symmetry": "Au", "relative_intensity": 14, "raman_active": false, "kinetic_energy": "O 92%"}, {"frequency_cm-1": 407, "symmetry": "Ag", "relative_intensity": null, "raman_active": true, "kinetic_energy": "O 99%", "motion": "bends PO₄ groups"}, {"frequency_cm-1": 416, "symmetry": "Au", "relative_intensity": 13, "raman_active": false, "kinetic_energy": "O 90%", "motion": "bends PO₄ groups"}, {"frequency_cm-1": 443, "symmetry": "Au", "relative_intensity": 10, "raman_active": false, "kinetic_energy": "O 96%", "motion": "bends PO₄ groups"}, {"frequency_cm-1": 455, "symmetry": "Ag", "relative_intensity": null, "raman_active": true, "kinetic_energy": "O 91%", "motion": "bends PO₄ groups"}, {"frequency_cm-1": 465, "symmetry": "Ag", "relative_intensity": null, "raman_active": true, "kinetic_energy": "O 98%", "motion": "stretches Bi–O"}, {"frequency_cm-1": 466, "symmetry": "Au", "relative_intensity": 18, "raman_active": false, "kinetic_energy": "O 91%", "motion": "stretches V–O"}, {"frequency_cm-1": 511, "symmetry": "Au", "relative_intensity": 28, "raman_active": false, "kinetic_energy": "O 91%", "motion": "stretches Bi–O"}, {"frequency_cm-1": 542, "symmetry": "Au", "relative_intensity": 14, "raman_active": false, "kinetic_energy": "O 72%, P 27%", "motion": "bends PO₄ groups"}, {"frequency_cm-1": 556, "symmetry": "Ag", "relative_intensity": null, "raman_active": true, "kinetic_energy": "O 92%", "motion": "stretches Bi–O and V–O"}, {"frequency_cm-1": 565, "symmetry": "Au", "relative_intensity": 16, "raman_active": false, "kinetic_energy": "O 73%, P 27%", "motion": "bends PO₄ groups"}, {"frequency_cm-1": 571, "symmetry": "Ag", "relative_intensity": null, "raman_active": true, "kinetic_energy": "O 84%, P 15%", "motion": "bends PO₄ groups"}, {"frequency_cm-1": 580, "symmetry": "Ag", "relative_intensity": null, "raman_active": true, "kinetic_energy": "O 75%, P 24%", "motion": "bends PO₄ groups"}, {"frequency_cm-1": 584, "symmetry": "Au", "relative_intensity": 10, "raman_active": false, "kinetic_energy": "O 75%, P 24%", "motion": "bends PO₄ groups"}, {"frequency_cm-1": 593, "symmetry": "Ag", "relative_intensity": null, "raman_active": true, "kinetic_energy": "O 75%, P 23%", "motion": "bends PO₄ groups"}, {"frequency_cm-1": 934, "symmetry": "Ag", "relative_intensity": null, "raman_active": true, "kinetic_energy": "O 82%, P 18%", "motion": "stretches P–O"}, {"frequency_cm-1": 936, "symmetry": "Au", "relative_intensity": 13, "raman_active": false, "kinetic_energy": "O 91%", "motion": "stretches P–O"}, {"frequency_cm-1": 968, "symmetry": "Ag", "relative_intensity": null, "raman_active": true, "kinetic_energy": "O 58%, P 42%", "motion": "stretches P–O antisymmetrically"}, {"frequency_cm-1": 972, "symmetry": "Ag", "relative_intensity": null, "raman_active": true, "kinetic_energy": "O 74%, P 26%", "motion": "stretches P–O"}, {"frequency_cm-1": 976, "symmetry": "Au", "relative_intensity": 100, "raman_active": false, "kinetic_energy": "O 60%, P 39%", "motion": "stretches P–O antisymmetrically"}, {"frequency_cm-1": 983, "symmetry": "Au", "relative_intensity": 79, "raman_active": false, "kinetic_energy": "O 65%, P 35%", "motion": "stretches P–O antisymmetrically"}, {"frequency_cm-1": 1067, "symmetry": "Ag", "relative_intensity": null, "raman_active": true, "kinetic_energy": "O 58%, P 42%", "motion": "stretches P–O antisymmetrically"}, {"frequency_cm-1": 1069, "symmetry": "Au", "relative_intensity": 57, "raman_active": false, "kinetic_energy": "O 59%, P 41%", "motion": "stretches P–O antisymmetrically"}]}, "ground_state": {"method": "r²SCAN+U", "program": "dft", "energy_above_hull_meV_per_atom": 67, "magnetic_order": "antiferromagnetic"}, "notes_on_the_results": {"notes": ["The Born charges, as means over directions and each element's atoms, are 4.01 for Bi, 1.99 for V, 3.98 for P and −2.00 for O. A line's dipole needn't follow from the mean Born charges, since their principal values run from 2.97 to 4.94 for Bi, from 1.55 to 2.50 for V, from 3.00 to 4.63 for P and from −3.61 to −0.95 for O."]}, "run_times": {"this_property": ["r²SCAN+U finite-difference Γ-point phonons with their ground state (16 atoms, 120 k-points, spin-polarised): 35 min on 16 vCPUs (Intel Xeon).", "r²SCAN+U single point with Berry-phase polarisation, 49 runs (16 atoms, 252 k-points, spin-polarised): 22 to 87 s each on 16 vCPUs, summing to 36 min.", "HSE06 single point (16 atoms, 36 k-points, spin-polarised): 31 s on 16 vCPUs (AMD EPYC).", "HSE06 DFPT permittivity and Born charges with their ground state (16 atoms, 36 k-points, further k-points of its own for the field's response, spin-polarised): 3.3 min on 32 vCPUs (AMD EPYC).", "Together these used 21 vCPU-hours."]}}